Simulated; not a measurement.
{"series": "Bi in place of As at the dislocations of AlAs", "what_changes": "the dislocation", "about": "These values are gathered from the members' own records, and the series may have further members that aren't given here. A pair of members is compared in the methods that have both. The methods disagree on it if two put it in opposite orders, each by more than any stated margin, and it's otherwise too close to tell if one is within that margin. Signs are counted likewise. A percentage is null where the mean size is within the margin. Agreement between methods doesn't show that they're right.", "quantities": [{"quantity": "the binding energy at the best place found, with the Fermi level at mid-gap unless a note says otherwise, in eV (positive for attraction)", "methods_and_checks": ["Plane-wave PAW DFT, on periodic arrays of dislocations 1 to 4 nm apart. r²SCAN relaxed the structures, and the other methods are single points. This kind of calculation missed its small check against measurements. In Si, r²SCAN binds neutral O 44% and neutral B 90% more strongly than measured, and neutral Au 53% more weakly, though measurements average over sites. A weaker check of sites, mostly against images of nitride alloys, passed with 9 of 10: in eight cases in GaN, AlN and diamond (four from one experiment) r²SCAN puts the solute on the observed side of the core, as its size alone would, and in GaN it picks the dislocation that gathers more Al, but not the one that gathers more Mg. Binding energies in other hosts, and the charge levels, are unchecked."], "members": [{"member": "90° Shockley partial (Al core; double period)", "note": "Its charge is +2 at the core and 0 in the perfect crystal. Its record lists doubts."}, {"member": "90° Shockley partial (As core; double period)", "r²SCAN": 0.69, "HSE06": 0.65, "dielectric-dependent r²SCAN hybrid": 0.67}, {"member": "30° Shockley partial (Al core)", "r²SCAN": 0.36, "HSE06": 0.34, "dielectric-dependent r²SCAN hybrid": 0.36}, {"member": "30° Shockley partial (As core)", "r²SCAN": 0.54, "HSE06": 0.49, "dielectric-dependent r²SCAN hybrid": 0.52}, {"member": "perfect 60° dislocation (Al core)", "r²SCAN": 0.83, "HSE06": 0.81, "dielectric-dependent r²SCAN hybrid": 0.84}, {"member": "perfect 60° dislocation (As core)", "r²SCAN": 0.61, "HSE06": 0.58, "dielectric-dependent r²SCAN hybrid": 0.57}]}]}